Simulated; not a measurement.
{"series": "BHN(C(CH3)(NCH(CH3)2))(CH(CH3)2)* → BN(C(CH3)(NCH(CH3)2))(CH(CH3)2)* + H*, on the clean faces of conductors", "what_changes": "the face", "about": "These values are gathered from the members' own records, and the series may have further members that aren't given here. A pair of members is compared in the methods that have both. The methods disagree on it if two put it in opposite orders, each by more than any stated margin, and it's otherwise too close to tell if one is within that margin. Signs are counted likewise. A percentage is null where the mean size is within the margin. Agreement between methods doesn't show that they're right.", "quantities": [{"quantity": "the reaction's energy, in eV", "methods_and_checks": ["Plane-wave PAW DFT. rev-vdW-DF2 made the structures and vibrations, from starts that learned potentials proposed, and r²SCAN+rVV10, optB88-vdW and RPBE are single points on those structures. optB88-vdW is close kin to rev-vdW-DF2, so their agreement shows little, and RPBE has no dispersion, so it binds large fragments too weakly. A star marks what is adsorbed. Each fragment is alone in its cell on a clean face, where a film that grows is crowded and rough. Energies are electronic, with no zero-point energy unless they say so. Against 9 binding energies of H, O and small molecules on Ru, Rh and Ir, derived from measurements, the mean absolute error was 0.33 eV (29% of the mean size) in rev-vdW-DF2, 0.49 (43%) in r²SCAN+rVV10, 0.33 (29%) in optB88-vdW and 0.29 (25%) in RPBE. In rev-vdW-DF2, all of them were too strong. RPBE's error is mostly that of NH₃ and two alkanes, which it binds too weakly or not at all. In rev-vdW-DF2, 7 differences between them of over 0.2 eV (0.61 on average) were 25% off, and 100% had the right sign. So rev-vdW-DF2 missed our pass mark (0.2 eV and 25%, with differences under 50% off and 85% right in sign). Trends between faces are barely tested. No measured case had a halogen, a precursor or a large ligand, or was on Mo or a compound."], "members": [{"member": "Co(0001)", "note": "BHN(C(CH3)(NCH(CH3)2))(CH(CH3)2)* changes the cell's moment by -2.0 μB in rev-vdW-DF2, but by +0.4 in r²SCAN+rVV10, so their magnetic states may differ.", "rev-vdW-DF2": -0.32, "r²SCAN+rVV10": -0.32, "optB88-vdW": -0.31}, {"member": "Cu(111)", "rev-vdW-DF2": -0.02, "r²SCAN+rVV10": -0.09, "optB88-vdW": 0.01, "RPBE": -0.07}]}, {"quantity": "the barrier, as the rise from the reactants to the highest of them, the top and the products, in eV", "methods_and_checks": ["Plane-wave PAW DFT. rev-vdW-DF2 made the structures and vibrations, from starts that learned potentials proposed, and r²SCAN+rVV10, optB88-vdW and RPBE are single points on those structures. optB88-vdW is close kin to rev-vdW-DF2, so their agreement shows little, and RPBE has no dispersion, so it binds large fragments too weakly. A star marks what is adsorbed. Each fragment is alone in its cell on a clean face, where a film that grows is crowded and rough. Energies are electronic, with no zero-point energy unless they say so. Against 15 barriers of small molecules on Ru, Rh, Ir and NiAl, derived from measurements (three are those of functionals that match molecular beams, one of them RPBE), the mean absolute error was 0.41 eV (46% of the mean size) in rev-vdW-DF2, 0.50 (55%) in r²SCAN+rVV10, 0.35 (39%) in optB88-vdW and 0.16 (18%) in RPBE. On average rev-vdW-DF2 put the 7 from the gas 0.56 eV (77%) too low, the 5 splittings on the surface 0.29 eV (31%) too low and the 3 recombinations 0.28 eV (22%) too high. In rev-vdW-DF2, 29 differences between them of over 0.2 eV (0.87 on average) were 58% off, and 86% had the right sign. So rev-vdW-DF2 missed our pass mark (0.2 eV and 25%, with differences under 50% off and 85% right in sign). RPBE met it. Trends between faces are barely tested. No measured case had a halogen, a precursor or a large ligand, or was on Mo or a silicide."], "members": [{"member": "Co(0001)", "note": "BHN(C(CH3)(NCH(CH3)2))(CH(CH3)2)* changes the cell's moment by -2.0 μB in rev-vdW-DF2, but by +0.4 in r²SCAN+rVV10, so their magnetic states may differ. The top changes the cell's moment by -3.5 μB in rev-vdW-DF2, but by -0.5 in r²SCAN+rVV10, so their magnetic states may differ.", "r²SCAN+rVV10": 0.69, "optB88-vdW": 0.47, "RPBE": 1.13}, {"member": "Cu(111)", "rev-vdW-DF2": 0.33, "r²SCAN+rVV10": 0.31, "optB88-vdW": 0.38, "RPBE": 0.29}]}]}